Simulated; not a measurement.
{"formula": "K2NaMoF6", "space_group": "Fm-3m", "property": "band gap", "method": {"name": "HSE06, without phonons or spin–orbit coupling", "program": "dft", "known_error": "In our one test on a magnet of a 4d or 5d metal HSE06's gap was about 2 eV wider than the measured one, and in 44 magnetic insulators of 3d metals it missed by 0.7 eV on average."}, "notes": ["The least direct gap is taken within one spin.", "Excitations within a partly filled d shell can absorb light far below this gap.", "An atomic sphere holds only a third to three quarters of a 4d or 5d ion's spin.", "The remaining notes are on the crystal's structure and ground state.", "A real form can lie above another if it is made at high pressure or temperature. DFT can also misrank two forms, as r²SCAN puts rutile above anatase, and hcp Co above bcc.", "The gap in r²SCAN+U may be too narrow, but a U on Mo or W can also open a gap in a crystal that is really a metal.", "r²SCAN+U can choose the wrong magnetic order, or give one to a crystal that really has none."], "caution": "The crystal's structure or ground state is in some doubt; see the notes after the results.", "values": {"band_gap_eV": 4.3, "gap_type": "indirect", "valence_top_at": "X", "conduction_bottom_at": "Γ", "least_direct_gap_eV": 4.49, "least_direct_gap_at": "Γ", "sizes_of_the_largest_moments_within_atomic_spheres_μB": {"Mo": 1.72}}, "structure": {"cell": {"a": 8.498}, "sites": [["K", "8c", 0.25, 0.25, 0.25], ["Na", "4a", 0, 0, 0], ["Mo", "4b", 0.5, 0.5, 0.5], ["F", "24e", 0.2585, 0, 0]], "relaxed_in": "r²SCAN+U (U = 2.7 eV on Mo)", "starting_structure": "a measured one from the Crystallography Open Database"}, "ground_state": {"method": "r²SCAN+U", "program": "dft", "energy_above_hull_meV_per_atom": 8, "band_gap_eV": 4.31, "magnetic_order": "ferromagnetic", "kind_of_order_is_decided_in_this_method": false}, "notes_on_the_results": {"notes": ["Both edges belong to the majority spin.", "The remaining notes are on the crystal's structure and ground state.", "The crystal lies 8 meV per atom above another structure of this formula, one from Alexandria in space group P2_1/c.", "The magnetic order is undecided, since the lowest states are too close to rank with confidence.", "The gap depends on the order: in r²SCAN+U and on the same k-points, another state, with opposed spins and no net moment, has a gap that is 0.11 eV wider."]}, "run_times": {"this_property": ["HSE06 single point with band energies (10 atoms, 3×3×3 k-mesh, bands at 3 k-points, spin-polarised): 13 s on 16 vCPUs (AMD EPYC).", "PBEsol+U single point (10 atoms, 16 k-points, spin-polarised): 4 s on 4 vCPUs (Intel Xeon 6975P-C).", "HSE06 single point (10 atoms, 3×3×3 k-mesh, spin-polarised): 9 s on 16 vCPUs (AMD EPYC).", "Together these used 6.1 vCPU-minutes."]}}